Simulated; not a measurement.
{"compound": "Ga2(C4H11OSi)2(CH2SiMe3)4", "formula": "C24H66Ga2O2Si6", "g_per_mol": 694.7, "ligands_with_charges_guessed_from_their_bond_lengths": {"C4H11OSi": "C[Si](C)(C)C[O-], bound by 1 O to 2 metal atoms", "CH2SiMe3": "C[Si](C)(C)[CH2-], bound by 1 C"}, "crystal": "The start is a measured structure (at 153 K, Dembowski et al., 1993, doi:10.1107/S0108270192013337; COD 2001513). As it's used here, it's in P-1 and is made of molecules, with 2 C24H66Ga2O2Si6 in a primitive cell.", "method": "Plane-wave PAW DFT in VASP 6.6.1, at 520 eV, without spin–orbit coupling. rev-vdW-DF2 relaxed the crystal, with its cell and in its starting symmetry unless a mode at Γ proved clearly unstable, and the free molecule. r²SCAN-D4, r²SCAN+rVV10 and, in all but the dearest crystals, PBE0-D4 are single points on those structures. The compound is taken to stay this crystal and to evaporate whole: melting, other crystal forms, the loss of a ligand and decomposition weren't calculated, so a value doesn't show that it can be sublimed. Each molecule is in a cube that keeps it over 9 Å from its images, with a dipole correction. The crystal's k-mesh is 2×2×2 for its energies, in a primitive cell of 12.1×12.5×13.8 Å, and repeats over at least 10.5 Å for its relaxation. PBE0's exact exchange is cut off at 7 Å in both phases. No other size of molecule was tried in the vapour. Every method shares rev-vdW-DF2's harmonic vibrations. The crystal has no thermal expansion or disorder, which overstates the entropy of sublimation and the pressure. The gas is ideal, with one conformer and any mirror image. Above its melting point the real pressure is the liquid's, which is lower. The vibrations come from finite differences, of 0.007 Å in the gas and 0.007 Å in the crystal, in a cell of 200 atoms at one k-point, with Phonopy and no dipole–dipole correction. Imaginary modes count as real, and none as under 8 cm⁻¹. By our own approximation, each group that can turn has a weak further spring, so that its entropy tends to a free rotor's and doesn't grow without limit.", "known_errors": ["In a check against measurements, rev-vdW-DF2 met our marks for enthalpies and temperatures, but missed our mark for changes between like compounds. They're mostly halides, carbonyls, cyclopentadienyls and β-diketonates, with no amide or alkoxide. Some vibrations, single points and gases' shapes were redone after its first scores.", "On 69 measured crystals the enthalpy's mean error was 13% in rev-vdW-DF2, 13% in r²SCAN-D4, 19% in r²SCAN+rVV10 and 11% in PBE0-D4, with biases of +8%, +3%, +17% and +3%. Part of that is the measurements', as two of one compound differ by 13% on average, in the 39 that have several. In rev-vdW-DF2 the change between 92 like pairs was off by 14 kJ/mol (81% of its mean size), with the right sign in 40 of the 53 changes of 10 kJ/mol or more.", "On 29, the kelvins at which a measured pressure is reached were off by 8%, 12%, 8% and 12%, in that order of methods, and the pressures by a mean 1.0, 1.6, 1.0 and 1.7 powers of ten. For the 16 metal-organics, hypothetical packings included, log10 of the calculated pressure over the measured one averaged +1.2, +1.9, +0.1 and +2.4, and 9 M(acac)3's entropies of sublimation were 12 to 20% too high, which r²SCAN+rVV10's high enthalpies offset.", "Hypothetical packings were off by 24% in 25 enthalpies and 15% in 6 temperatures, in rev-vdW-DF2. The worst temperature, ZrBr4's, was off by -44%.", "A second DFT program, our DFT code, repeated 44 early crystals' static energies on the same structures. It differed by a mean 1.5% in r²SCAN+rVV10, but was always lower in rev-vdW-DF2: by 4 to 7% for compounds with carbon, and by up to 18% for halides.", "In small crystals, 680 eV (six tested) or finer grids (five) moved the static energies by 0.6% at most. Another 3 Å on the least vacuum and the mesh's least repeat (eleven) moved them by up to 0.3%, or 2% in SbI3. A larger cell for the vibrations moved six crystals' entropies by up to 1.6%, and their lowest optical modes by up to 7%, but in 39 whose first cell had forces of over 0.04 eV/Å it moved the entropy by up to 6%, and in 17 of those a low mode by 10 to 58%. ", "For a random 30 early molecules of over 35 atoms, a longer search of the gas's shapes, from another seed, gained at most 0.6 kJ/mol (0.3% of the static energy). "], "spin": {"net_unpaired_electrons": "0", "about": "No other spin of the crystal's own molecule was calculated. The monomer's spin was chosen separately."}, "sublimation": [{"change": "Ga2(C4H11OSi)2(CH2SiMe3)4, crystal → Ga2(C4H11OSi)2(CH2SiMe3)4, gas", "static_energy_kJ_per_mol": {"rev-vdW-DF2": 169.4, "r²SCAN-D4": 146.0, "r²SCAN+rVV10": 163.1, "PBE0-D4": 148.9, "range": "23.4 kJ/mol, 15% of their mean size"}, "enthalpy_at_298_K_kJ_per_mol": {"rev-vdW-DF2": 165.8, "r²SCAN-D4": 142.4, "r²SCAN+rVV10": 159.5, "PBE0-D4": 145.4, "range": "23.4 kJ/mol, 15% of their mean size"}, "entropy_at_298_K_and_1_bar_J_per_mol_K": 303, "zero_point_change_kJ_per_mol": -4.6}, {"change": "1/2 Ga2(C4H11OSi)2(CH2SiMe3)4, crystal → GaC12H33OSi3 (the monomer), gas", "static_energy_kJ_per_mol": {"rev-vdW-DF2": 170.8, "r²SCAN-D4": 169.3, "r²SCAN+rVV10": 179.7, "PBE0-D4": 171.2, "range": "10.4 kJ/mol, 6% of their mean size"}, "enthalpy_at_298_K_kJ_per_mol": {"rev-vdW-DF2": 165.7, "r²SCAN-D4": 164.2, "r²SCAN+rVV10": 174.7, "PBE0-D4": 166.1, "range": "10.5 kJ/mol, 6% of their mean size"}, "entropy_at_298_K_and_1_bar_J_per_mol_K": 276, "zero_point_change_kJ_per_mol": -6.1}], "vapour_pressure_over_the_crystal": {"°C": [25, 150, 200, 250], "log10_Pa": {"r²SCAN-D4": [-4.1, 3.2, 5.0, 6.5], "r²SCAN+rVV10": [-7.1, 1.1, 3.2, 4.8], "PBE0-D4": [-4.6, 2.9, 4.7, 6.2]}, "K_at_which_it_is_133_Pa_(1_Torr)": {"rev-vdW-DF2": 464, "r²SCAN-D4": 398, "r²SCAN+rVV10": 447, "PBE0-D4": 406, "range": "66 K, 15% of their mean size"}, "share_of_the_molecules_there": {"Ga2(C4H11OSi)2(CH2SiMe3)4": {"rev-vdW-DF2": 0.96, "r²SCAN-D4": 1.0, "r²SCAN+rVV10": 1.0, "PBE0-D4": 1.0}, "GaC12H33OSi3 (the monomer)": {"rev-vdW-DF2": 0.038, "r²SCAN-D4": 5.2e-05, "r²SCAN+rVV10": 0.00064, "PBE0-D4": 8.2e-05}}}, "parts_of_the_first_static_energy_kJ_per_mol": {"parting_the_rigid_molecules_in_rev-vdW-DF2": 176.7, "their_relaxing_in_the_gas_in_rev-vdW-DF2": -7.3, "the_D4_term_of_r²SCAN-D4": 113.5, "the_D4_term_of_PBE0-D4": 176.9}, "in_rev-vdW-DF2": {"mean_bonds_Å": {"measured": {"Ga–O": 1.967, "Ga–C": 1.966}, "relaxed_crystal": {"Ga–O": 1.995, "Ga–C": 1.978}, "gas": {"Ga–O": 1.997, "Ga–C": 1.977}}, "crystal": {"density_g_per_cm3": 1.172, "short_contacts_between_molecules_Å": {"H···H": 2.12, "C···H": 2.75, "Si···H": 3.44}, "lowest_optical_modes_at_Γ_cm-1": "21 22 32 34 35 39 40 40 42 46 47 48", "space_group": "P-1", "hall_symbol": "-P 1", "cell_Å_and_degrees": [12.066, 12.52, 13.834, 103.308, 103.834, 91.013], "fractional_sites": "Ga 0.5551 0.9842 0.9115; Ga 0.9626 0.6126 0.4918; Si 0.6694 0.7249 0.0015; Si 0.4687 0.9473 0.6586; Si 0.7665 0.1816 0.9710; Si 0.8653 0.4270 0.7216; Si 0.6847 0.5681 0.3764; Si 0.9907 0.8641 0.6469; O 0.5313 0.9046 0.0156; O 0.9344 0.4969 0.5624; C 0.5433 0.6208 0.9587; C 0.7178 0.7406 0.8855; C 0.7902 0.6803 0.0944; C 0.3815 0.8460 0.5405; C 0.6242 0.9486 0.6553; C 0.4197 0.0889 0.6559; C 0.6730 0.2509 0.8772; C 0.9194 0.1956 0.9607; C 0.7580 0.2527 0.1044; C 0.6263 0.8590 0.0752; C 0.4521 0.9080 0.7777; C 0.7200 0.0316 0.9433; C 0.7066 0.4269 0.6684; C 0.9086 0.4811 0.8653; C 0.9097 0.2824 0.6865; C 0.6443 0.6405 0.4974; C 0.6732 0.4151 0.3635; C 0.5828 0.5988 0.2616; C 0.9111 0.8393 0.7425; C 0.8903 0.9111 0.5402; C 0.1058 0.9787 0.7171; C 0.9409 0.5293 0.6713; C 0.8321 0.6187 0.3767; C 0.0582 0.7365 0.5953; H 0.5688 0.5390 0.9259; H 0.4751 0.6423 0.8991; H 0.5067 0.6137 0.0228; H 0.7353 0.6591 0.8434; H 0.6520 0.7727 0.8316; H 0.7967 0.7951 0.9059; H 0.8105 0.5961 0.0617; H 0.8687 0.7351 0.1120; H 0.7679 0.6803 0.1671; H 0.2902 0.8429 0.5409; H 0.4097 0.7623 0.5368; H 0.3884 0.8686 0.4694; H 0.6357 0.9595 0.5814; H 0.6606 0.8710 0.6668; H 0.6761 0.0163 0.7160; H 0.3296 0.0947 0.6595; H 0.4278 0.1118 0.5854; H 0.4728 0.1511 0.7210; H 0.5828 0.2422 0.8800; H 0.6777 0.2161 0.7975; H 0.6978 0.3400 0.8958; H 0.9540 0.2823 0.9821; H 0.9256 0.1598 0.8816; H 0.9756 0.1514 0.0113; H 0.8179 0.2208 0.1630; H 0.6710 0.2392 0.1136; H 0.7789 0.3423 0.1207; H 0.7006 0.9207 0.1085; H 0.6007 0.8408 0.1417; H 0.4670 0.8196 0.7691; H 0.3629 0.9153 0.7841; H 0.7506 0.9865 0.8773; H 0.7650 0.0005 0.0096; H 0.6854 0.4093 0.5840; H 0.6745 0.5071 0.6965; H 0.6594 0.3633 0.6895; H 0.8591 0.4375 0.9038; H 0.8964 0.5696 0.8880; H 0.9998 0.4703 0.8955; H 0.8867 0.2478 0.6029; H 0.8643 0.2289 0.7202; H 0.0023 0.2777 0.7157; H 0.7040 0.6258 0.5663; H 0.5575 0.6106 0.4970; H 0.6446 0.7301 0.5052; H 0.7332 0.3918 0.4276; H 0.6921 0.3696 0.2917; H 0.5855 0.3869 0.3623; H 0.6083 0.5597 0.1911; H 0.5839 0.6881 0.2677; H 0.4940 0.5679 0.2528; H 0.9665 0.8047 0.8018; H 0.8342 0.7820 0.7064; H 0.8829 0.9172 0.7819; H 0.8119 0.8552 0.5070; H 0.9315 0.9143 0.4777; H 0.8638 0.9941 0.5684; H 0.1630 0.9559 0.7831; H 0.1591 0.9960 0.6671; H 0.0686 0.0558 0.7465; H 0.8993 0.6075 0.6870; H 0.0312 0.5489 0.7164; H 0.8304 0.7055 0.3717; H 0.8510 0.5720 0.3050; H 0.1064 0.7039 0.6594; H 0.1229 0.7605 0.5578"}, "gas": {"Ga2(C4H11OSi)2(CH2SiMe3)4": {"search": "The learned potential OrbMol-v2 relaxed 40 shaken starts, with any groups turned, and no other isomer tried. DFT relaxed the shape that it has in the crystal's start, and the potential's lowest. The second ended lower, by 0.4 kJ/mol.", "ligand_atoms_at_bonding_distance": "Ga has 2 C and 2 O (×2)", "dipole_D": 0.29, "symmetry_within_0.3_Å": {"symmetry_number": 1, "is_chiral": true}, "lowest_modes_cm-1": "17 20 23 28 32 36 37 43 46 46 47 52", "structure_Å": "Ga -0.186 -0.803 1.182; Ga 0.373 0.959 -1.184; Si -0.555 2.521 3.166; Si -0.074 -2.497 -3.151; Si -2.458 -2.914 2.481; Si 2.577 -2.591 1.465; Si 2.918 2.844 -2.066; Si -2.519 2.480 -1.874; O -0.216 1.147 0.711; O 0.075 -0.976 -0.782; C 0.263 4.051 3.899; C -2.371 2.848 2.814; C -0.386 1.086 4.374; C 0.971 -3.997 -2.710; C 1.006 -1.231 -4.029; C -1.510 -3.015 -4.254; C -4.217 -2.833 3.159; C -1.287 -3.234 3.925; C -2.372 -4.340 1.249; C 1.534 -4.119 1.097; C 3.869 -3.052 2.760; C 3.456 -2.074 -0.118; C 4.753 3.119 -1.732; C 2.669 2.654 -3.926; C 1.968 4.357 -1.460; C -2.064 4.057 -0.947; C -3.584 2.959 -3.357; C -3.517 1.350 -0.748; C 0.384 2.167 1.544; C -0.857 -1.758 -1.574; C -2.047 -1.291 1.637; C 1.512 -1.185 2.113; C 2.323 1.298 -1.192; C -0.978 1.597 -2.481; H 0.170 4.917 3.225; H 1.336 3.884 4.087; H -0.203 4.325 4.859; H -2.919 3.034 3.752; H -2.507 3.727 2.165; H -2.845 1.989 2.313; H -0.868 1.345 5.332; H -0.862 0.164 4.007; H 0.672 0.857 4.582; H 0.375 -4.766 -2.192; H 1.388 -4.456 -3.621; H 1.814 -3.726 -2.057; H 1.453 -1.683 -4.930; H 1.835 -0.895 -3.385; H 0.443 -0.340 -4.347; H -1.149 -3.509 -5.170; H -2.115 -2.146 -4.559; H -2.178 -3.724 -3.737; H -4.945 -2.643 2.354; H -4.319 -2.021 3.897; H -4.504 -3.775 3.655; H -1.555 -4.164 4.452; H -1.335 -2.413 4.661; H -0.241 -3.325 3.597; H -1.362 -4.472 0.830; H -3.069 -4.172 0.411; H -2.656 -5.290 1.730; H 0.771 -3.903 0.332; H 1.017 -4.493 1.996; H 2.163 -4.938 0.711; H 4.520 -3.869 2.406; H 3.393 -3.385 3.697; H 4.514 -2.192 3.002; H 4.110 -1.203 0.049; H 2.724 -1.799 -0.892; H 4.082 -2.895 -0.506; H 5.352 2.260 -2.075; H 5.129 4.018 -2.249; H 4.945 3.249 -0.654; H 3.039 3.540 -4.467; H 3.217 1.777 -4.309; H 1.608 2.521 -4.191; H 2.103 4.505 -0.375; H 2.317 5.273 -1.963; H 0.886 4.265 -1.652; H -1.423 3.847 -0.077; H -1.527 4.766 -1.599; H -2.969 4.568 -0.579; H -4.501 3.483 -3.041; H -3.037 3.625 -4.043; H -3.890 2.069 -3.931; H -3.822 0.429 -1.273; H -2.922 1.059 0.130; H -4.433 1.849 -0.392; H 1.439 1.911 1.779; H 0.431 3.110 0.964; H -1.746 -1.149 -1.833; H -1.238 -2.591 -0.952; H -2.388 -0.471 2.298; H -2.647 -1.198 0.715; H 1.260 -1.383 3.170; H 2.121 -0.261 2.104; H 2.796 0.421 -1.669; H 2.664 1.295 -0.141; H -0.443 2.262 -3.184; H -1.300 0.725 -3.078"}, "GaC12H33OSi3 (the monomer)": {"search": "The learned potential OrbMol-v2 relaxed 40 shaken starts, with its groups turned and its ligands swung about the metal. DFT relaxed the shape that it has in the crystal's start, and the potential's lowest. They ended within 0.3 kJ/mol.", "net_unpaired_electrons": 0, "ligand_atoms_at_bonding_distance": "Ga has 2 C and 1 O", "dipole_D": 1.63, "symmetry_within_0.3_Å": {"symmetry_number": 1, "is_chiral": true}, "lowest_modes_cm-1": "26 30 33 37 41 45 56 63 81 97 111 123", "structure_Å": "Ga 0.220 0.746 -1.092; Si 2.408 -1.405 2.087; Si -1.383 -1.763 -2.311; Si -1.421 2.535 1.026; O 1.372 0.328 0.256; C 0.726 -1.620 2.904; C 3.386 -0.070 2.979; C 3.354 -3.036 2.110; C -1.211 -2.677 -0.672; C -1.414 -3.018 -3.715; C -2.991 -0.780 -2.319; C -2.386 0.968 1.441; C -2.591 4.009 1.144; C -0.003 2.741 2.241; C 2.155 -0.878 0.278; C 0.060 -0.573 -2.536; C -0.724 2.420 -0.723; H 0.129 -2.397 2.400; H 0.833 -1.911 3.961; H 0.156 -0.678 2.870; H 3.505 -0.305 4.049; H 2.877 0.903 2.899; H 4.393 0.041 2.545; H 3.542 -3.370 3.143; H 4.331 -2.942 1.610; H 2.791 -3.835 1.601; H -1.185 -1.984 0.185; H -0.287 -3.277 -0.642; H -2.059 -3.364 -0.515; H -0.485 -3.609 -3.740; H -1.519 -2.520 -4.692; H -2.256 -3.720 -3.604; H -3.027 -0.050 -1.494; H -3.863 -1.445 -2.210; H -3.112 -0.224 -3.263; H -3.226 0.808 0.745; H -2.809 1.027 2.458; H -1.742 0.074 1.408; H -3.007 4.107 2.161; H -3.437 3.907 0.445; H -2.071 4.950 0.904; H 0.528 3.693 2.075; H 0.722 1.923 2.112; H -0.362 2.735 3.283; H 3.139 -0.704 -0.206; H 1.673 -1.699 -0.293; H -0.078 -0.021 -3.482; H 1.008 -1.133 -2.605; H -1.518 2.544 -1.479; H -0.005 3.247 -0.868"}}}, "run_times": ["r²SCAN single point on a molecule, to choose its spin, in VASP (100 atoms): 90 s on 32 vCPUs (AMD EPYC).", "rev-vdW-DF2 relaxation of a crystal and its cell in VASP (200 atoms): 907 s on 16 vCPUs (AMD EPYC).", "rev-vdW-DF2 force constants of a crystal by finite differences in VASP, 10 runs (200 atoms): 4,516 to 6,044 s each on 16 vCPUs (AMD EPYC).", "phonons and free energies from the force constants, in Phonopy (200 atoms): 8 s on 4 vCPUs (AMD EPYC).", "single points on a crystal, up to r²SCAN+rVV10, in VASP (200 atoms): 2,355 s on 16 vCPUs (AMD EPYC).", "single points on a crystal, up to PBE0, in VASP (200 atoms): 17,648 s on 32 vCPUs (AMD EPYC).", "rev-vdW-DF2 single point on a molecule in its crystal's shape, in VASP, 2 runs (100 atoms): 206 to 241 s each on 32 vCPUs (AMD EPYC).", "a search of a molecule's shapes, with the learned potential OrbMol-v2, 3 runs (50 to 100 atoms): 110 to 472 s each on 8 vCPUs (AMD EPYC, Intel Xeon).", "rev-vdW-DF2 relaxation of a molecule in VASP, 2 runs (100 atoms): 729 to 924 s each on 32 vCPUs (AMD EPYC, Intel Xeon).", "rev-vdW-DF2 force constants of a molecule by finite differences in VASP, 34 runs (100 atoms): 1,264 to 2,804 s each on 32 vCPUs (AMD EPYC, Intel Xeon).", "single points on a molecule, up to r²SCAN+rVV10, in VASP (100 atoms): 768 s on 32 vCPUs (AMD EPYC).", "single points on a molecule, up to PBE0, in VASP (100 atoms): 1,602 s on 32 vCPUs (AMD EPYC).", "r²SCAN single point on a molecule, to choose its spin, in VASP (50 atoms): 71 s on 16 vCPUs (AMD EPYC).", "rev-vdW-DF2 relaxation of a molecule in VASP, 2 runs (50 atoms): 633 to 1,276 s each on 16 vCPUs (AMD EPYC).", "rev-vdW-DF2 force constants of a molecule by finite differences in VASP, 8 runs (50 atoms): 2,084 to 5,765 s each on 16 vCPUs (AMD EPYC).", "single points on a molecule, up to r²SCAN+rVV10, in VASP (50 atoms): 573 s on 16 vCPUs (AMD EPYC).", "single points on a molecule, up to PBE0, in VASP (50 atoms): 478 s on 16 vCPUs (AMD EPYC)."]}